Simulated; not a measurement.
{"formula": "MgZrZn", "space_group": "P4mm", "property": "relaxed structure and formation energy", "method": {"name": "r²SCAN", "program": "dft", "known_error": "On alloys and other crystals with few anions or none in our tests, it missed measured formation enthalpies by 0.05 eV per atom and volumes by 1.5% on average. Its competing phases and elements may have used any of our builds. Put on one zero, their energies agreed within 0.13 meV per atom in nine of ten, but about one magnetic run in fifty ended in another state."}, "notes": ["A learned potential took the relaxation's first steps, and DFT finished it. No distortion of lower symmetry was looked for, except any that an order of spins or orbitals brings, so the crystal may be unstable against one.", "The hull is built from a list of measured and predicted phases of these elements, in the same method. Most of those were relaxed by a learned potential and then loosely by DFT, which in a few left the potential's cell as it was.", "In our tests the cohesive energies of 22 transition metals missed by 0.4 eV per atom on average, and a compound carries its elements' errors in proportion.", "The states at the Fermi level are averaged over about 0.1 eV.", "A label such as Mg1 counts that element's sites, in the structure's order.", "The formation energy is relative to hcp Mg, ω-Zr (lower in r²SCAN than its usual form) and hcp Zn.", "Our list of phases has no other structure of this formula, so none was compared."], "caution": "Some of these results are doubtful; see the notes after them.", "values": {"formation_energy_eV_per_atom": -0.171, "energy_above_hull_meV_per_atom": 43, "cohesive_energy_eV_per_atom": 3.13, "band_gap_eV": 0.0, "states_at_fermi_level_per_eV_per_atom": 0.54, "unenhanced_sommerfeld_coefficient_mJ_per_K2_per_mol_of_atoms": 1.27, "density_g_per_cm3": 5.15, "volume_Å3_per_atom": 19.46, "magnetic_order": "antiferromagnetic", "kind_of_order_is_decided_in_this_method": false, "net_moment_μB_per_formula_unit": 0.0, "dimensions_of_bonding": 3, "is_polar": true, "nearest_neighbours_Å": {"Mg–Zn": 2.8, "Zr–Zn": 2.87, "Mg–Mg": 3.13}, "neighbours": {"Mg1": "4 Zn at 2.80 Å and 8 Mg (4 at 3.13 and 4 at 3.18 Å)", "Mg2": "8 Mg (4 at 3.13 and 4 at 3.18 Å) and 4 Zr at 3.23 Å [cuboctahedron]", "Zr1": "4 Zn at 2.87 Å, 4 Zr at 3.13 Å and 4 Mg at 3.23 Å [cuboctahedron]", "Zr2": "8 Zn (4 at 2.89 and 4 at 2.92 Å) and 4 Zr at 3.13 Å", "Zn1": "8 Zr (4 at 2.87 and 4 at 2.92 Å) and 4 Zn at 3.13 Å [cuboctahedron]", "Zn2": "4 Mg at 2.80 Å, 4 Zr at 2.89 Å and 4 Zn at 3.13 Å [cuboctahedron]"}, "lowest_mixture_of_other_formulas": [{"formula": "ZrZn", "space_group": "Pm-3m", "share_of_atoms": 0.667, "formation_energy_eV_per_atom": -0.322, "structure_is_from": "the Materials Project"}, {"formula": "Mg", "share_of_atoms": 0.333}], "energy_above_that_mixture_meV_per_atom": 43}, "structure": {"cell": {"a": 3.126, "c": 11.951}, "sites": [["Mg", "1a", 0, 0, 0], ["Mg", "1b", 0.5, 0.5, 0.1909], ["Zr", "1a", 0, 0, 0.3876], ["Zr", "1a", 0, 0, 0.7], ["Zn", "1b", 0.5, 0.5, 0.5402], ["Zn", "1b", 0.5, 0.5, 0.8555]], "relaxed_in": "r²SCAN", "before_relaxation": {"source": "a calculated one from the Alexandria database", "space_group": "P4mm", "cell": {"a": 3.139, "c": 12.011}, "sites": [["Mg", "1a", 0, 0, 0], ["Mg", "1b", 0.5, 0.5, 0.189], ["Zr", "1a", 0, 0, 0.382], ["Zr", "1a", 0, 0, 0.6965], ["Zn", "1b", 0.5, 0.5, 0.5362], ["Zn", "1b", 0.5, 0.5, 0.8541]]}}, "notes_on_the_results": {"notes": ["The magnetic order is undecided, since the lowest states are too close to rank with confidence. Only some starts reach its moments, and DFT often gives such a metal moments that the real one lacks, so this one's may not be real."]}, "run_times": {"relaxation_and_ground_state": ["The learned potential PET-MAD, first guess at the structure, which DFT may not use (6 atoms): 9 s on 4 vCPUs (AMD EPYC).", "r²SCAN single point, 12 runs: from 9 s (6 atoms, 72 k-points, spin-polarised) to 55 s (12 atoms, 128 k-points, spin-polarised, light settings) on 4 vCPUs (AMD EPYC), summing to 5.3 min.", "r²SCAN single point, 2 runs (12 atoms, 484 k-points, spin-polarised): 20 to 23 s each on 16 vCPUs (AMD EPYC).", "r²SCAN relaxation, 2 runs (6 atoms, 324 k-points, spin-polarised): 17 s (5 steps) and 27 s (6 steps) on 16 vCPUs.", "r²SCAN single point with band energies (12 atoms, 484 k-points, bands at 120 k-points, spin-polarised): 27 s on 16 vCPUs (AMD EPYC).", "Together these used 52 vCPU-minutes."]}}